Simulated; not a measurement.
{"formula": "Na2AgP2O7", "space_group": "C2/c", "property": "lattice thermal conductivity", "of": {"temperature_K": 600}, "method": {"name": "the phonons' Boltzmann equation with three-phonon, four-phonon and isotope scattering but none by spins, and wave-like tunnelling between branches, on forces from r²SCAN", "program": "The DFT code, phono3py 4.13 and FourPhonon 1.3, with our own scripts for the force constants", "known_error": "In our tests near 300 K, some in PBEsol, crystals that were too anharmonic for this method or had imaginary modes came out at 0.3 to 4 times the measured value."}, "notes": ["The crystal is taken as perfectly ordered, and any mixing of its elements on one kind of site, as in a solid solution, would usually lower the conductivity, and greatly if their masses differ widely.", "The forces are those of the antiferromagnetic state that was calculated, at 0 K. Heat that the spins carry is left out, and so is their scattering of phonons. That scattering would lower the lattice's part, above all where the spins are disordered. In our test at 300 K, MnF₂, MnO and MnTe, and NiO and Fe₂O₃ with a U, came out at 0.7 to 1.4 times their measured conductivities, but Cr₂O₃ at 3.4 times.", "An element's sites are numbered in the order in which the structure lists them.", "Wavevectors q are in the reciprocal axes of the conventional cell.", "The remaining notes are on the crystal's structure and ground state.", "r²SCAN can choose the wrong magnetic order, or give one to a crystal that really has none."], "caution": "Some of these results are doubtful; see the notes after them.", "values": {"conductivity_W_per_m_K": null}, "structure": {"cell": {"a": 14.613, "b": 5.889, "c": 8.192, "beta": 114.56}, "sites": [["Na", "8f", 0.2327, 0.1319, 0.3021], ["Ag", "4a", 0, 0, 0], ["P", "8f", 0.1085, 0.3543, 0.8491], ["O", "4e", 0, 0.5246, 0.25], ["O", "8f", 0.1096, 0.2425, 0.0188], ["O", "8f", 0.1181, 0.1783, 0.7178], ["O", "8f", 0.1874, 0.4652, 0.3945]], "relaxed_in": "r²SCAN", "starting_structure": "a calculated one from the Open Quantum Materials Database"}, "ground_state": {"method": "r²SCAN", "program": "dft", "energy_above_hull_meV_per_atom": 0, "magnetic_order": "antiferromagnetic"}, "notes_on_the_results": {"notes": ["The conductivity isn't settled, since at 600 K the calculated widths of its phonons are on average 9.4% of their frequencies, and we trust this perturbation theory only up to 8%. Without four-phonon scattering, whose calculated rates are unsure once they are so high, the mean width would be 5.4%. The fitted force constants give no imaginary phonon.", "The solution itself came to 1.02 W/(m K), as a mean over directions. That and the figures below may be far off, and count as no values. In our tests, crystals that were too anharmonic mostly came out at 0.4 to 0.9 times their measured conductivities, but CuI at 4 times. The force constants were fitted to the forces in 70 randomly displaced supercells, with Born charges found by perturbation theory with PBEsol+U, on the crystal as relaxed in that, with a U of 5 eV on Ag.", "By direction, the solution came to 1.00 W/(m K) along a, 0.86 along b and 1.08 along c, and its principal values are 0.86, 0.95 and 1.25. The lowest lies along b.", "The heat capacity is 2.73 MJ/(m³ K). In displacements as large as classical thermal motion's, the cubic forces are 20% of the harmonic ones. The strongest bonds set that figure, which says little of a loosely held atom. Over all the modes, most of which carry little heat, the phonons' widths are on average 9.4% of their frequencies, and would be 5.4% without four-phonon scattering. Four-phonon collisions make 38% of the scattering of those that carry the heat.", "Half of the heat is carried by phonons below 45 cm⁻¹, and nine tenths below 220, in a spectrum that reaches 1208 and whose widest gap runs from 738 to 895. Half is carried by free paths of over 4.0 nm, in modes that hold 0.64% of the heat capacity. Half is carried by phonons that are faster than 2.2 km/s, and half by those that live longer than 1.9 ps. These medians follow whichever modes still carry the heat, so more scattering can raise them.", "By frequency, in steps of 100 cm⁻¹ from zero, the shares of the heat are 76, 12, 4, 2, 0 and 3%, with 3% above 600. By branch, counted from the lowest at each wavevector, the first 6 carry 28, 16, 16, 6, 4 and 3%, and the other 66 together 27%.", "These are the 8 modes with the largest shares of the heat on this mesh of 270 wavevectors, each with its number of equivalent wavevectors, its frequency, speed and lifetime, and their joint share: branch 1 at q = (0, 0, 1/5), ×2, 22 cm⁻¹, 2.5 km/s, 18 ps, 4.6%; branch 3 at q = (1/3, 0, 0), ×2, 41 cm⁻¹, 4.6 km/s, 4.3 ps, 3.6%; branch 1 at q = (1/3, 0, 0), ×2, 23 cm⁻¹, 2.8 km/s, 12 ps, 3.4%; branch 3 at q = (0, 1/9, 0), ×2, 27 cm⁻¹, 3.9 km/s, 7.9 ps, 3.2%; branch 1 at q = (0, 1/9, 1/5), ×4, 25 cm⁻¹, 2.2 km/s, 9.4 ps, 2.9%; branch 1 at q = (1/3, 1/9, −1/5), ×4, 24 cm⁻¹, 2.2 km/s, 9.1 ps, 2.9%; branch 1 at q = (1/3, 0, −1/5), ×2, 25 cm⁻¹, 3.1 km/s, 7.0 ps, 2.6%; branch 2 at q = (0, 1/9, 0), ×2, 20 cm⁻¹, 3.0 km/s, 9.1 ps, 2.3%. The modes nearest Γ also stand for the longer waves that the mesh misses, so their shares, and those of the lowest frequencies, depend on the mesh. The four-phonon rates are sampled at random, so the lifetime and share of a mode that is scattered mostly that way can be far off.", "It would be 38% higher without four-phonon scattering, the same with one isotope of each element, and the same by relaxation times, which treat every collision as resisting the flow. Tunnelling between modes gives 53% of it, or 0.54 W/(m K), which is left out of the shares of the heat above. Our own correction for the longest sound waves, which phono3py's mesh samples poorly, gives 8% of the conductivity. In grains of 100 nm, whose walls scatter every phonon, it is 0.97 W/(m K), or 95% as much. That includes 0.54 W/(m K) of tunnelling, which was calculated again with the walls' scattering added to the modes' widths. Of the heat in those grains, tunnelling aside, half is carried below 47 cm⁻¹ and nine tenths below 234, and the lowest three branches carry 56%. With tunnelling, the conductivity within such a grain is 0.96 W/(m K) along a, 0.83 along b and 1.02 along c. Tunnelling isn't calculated again for the mean values without four-phonon scattering and with one isotope of each element, but is held at 0.54 W/(m K).", "By the fitted force constants, the lowest optical mode at Γ is 64 cm⁻¹, with 74% of its kinetic energy on Ag and 18% on O; and the lowest mode of the waves that double the cell, at q = (1/2, 1/2, 0), is 40 cm⁻¹, with 73% of its kinetic energy on Ag and 23% on O (11% on O2). Under 40 cm⁻¹ the fit can be off by tens of cm⁻¹, and can hide a weak instability. A mode can be low because its atoms are heavy, so these shares needn't show which atom is held most loosely.", "At 600 K its phonons are strongly damped. Heat then also shifts their frequencies, which is left out, and can change the value by a third or more.", "A separate calculation of its harmonic spectrum, by frozen waves, found no imaginary mode at its own wavevectors.", "The remaining notes are on the crystal's structure and ground state.", "Without a U, the gap in r²SCAN of a compound with moments on an open d shell can be several times too narrow."]}, "run_times": {"this_property": ["Drawing of randomly displaced supercells: 2 s on 4 vCPUs (Intel Xeon).", "r²SCAN single point, 74 runs (spin-polarised): from 15 s (72 atoms, 6 k-points) to 2.1 min (120 atoms, 2×2×2 k-mesh) on 16 vCPUs (Intel Xeon), summing to 70 min.", "PBEsol+U single point, 4 runs (24 atoms, spin-polarised): from 8 s (36 k-points) to 49 s (192 k-points) on 16 vCPUs (Intel Xeon), summing to 95 s.", "PBEsol+U single point, 2 runs (24 atoms, 24 k-points, spin-polarised, light settings): 23 to 26 s each on 4 vCPUs (Intel Xeon).", "PBEsol+U search for the lowest filling of the orbitals, 2 runs (24 atoms, 12 k-points, spin-polarised, light settings): 21 to 27 s each on 4 vCPUs (Intel Xeon).", "PBEsol+U relaxation (24 atoms, 60 k-points, spin-polarised, 6 steps): 50 s on 16 vCPUs (Intel Xeon).", "PBEsol+U single point with band energies, 2 runs (24 atoms, 135 k-points, spin-polarised): 39 s (bands at 66 k-points) and 62 s (bands at 200 k-points) on 16 vCPUs (Intel Xeon).", "PBEsol+U DFPT permittivity and Born charges with their ground state (24 atoms, 72 k-points, further k-points of its own for the field's response, spin-polarised): 7.6 min on 16 vCPUs (Intel Xeon).", "phono3py and FourPhonon, phonon Boltzmann transport with three-phonon scattering and randomly sampled four-phonon processes, after a fit of force constants to given forces (24 atoms, 270 three-phonon q-points): 5.8 min on 16 vCPUs (Intel Xeon).", "Together these used 24 vCPU-hours."]}}